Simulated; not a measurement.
{"material": "amorphous Hf₀.₆B₀.₄O₁.₈ on InGaAs₂", "family": "amorphous insulators on silicon, germanium and other cubic channels", "design": {"channel": "InGaAs2", "host": "Hf", "guest": "B", "share": 0.4, "nitrogen": 0}, "what": "one cell of amorphous Hf₀.₆B₀.₄O₁.₈", "formula": "Hf24B16O72", "method": "Quenched from the melt with the learned potential PET-MAD, which also gave the vibrations, and relaxed with its cell in r²SCAN (our DFT code). The gap with vibrations is from one snapshot, so its difference from the gap at rest is noisy. A gap is at Γ. It passes over one filled level for every 20 anions, and up to as many empty ones that are spread over fewer than ten atoms. The optical permittivity is from r²SCAN in VASP.", "check_against_measurements": {"summary": "This method failed its check, against internal photoemission from one group on 12 channels and photoemission from seven groups on silicon. Between channels, a change in the insulator's conduction edge over the channel's valence edge was 0.68 eV off (root mean square), where 0.5 was allowed and predicting no change gives 0.70. A change of insulator was 0.69 eV off for electrons, against 0.64, and 0.87 for holes, against 0.92. Without silica, both were about twice as far off as predicting no change. Against internal photoemission, the conduction edges of insulators other than silica lay 0.5 eV too low on silicon, on average, and 0.5 eV too high on germanium. Barriers for holes were 0.7 eV too high on average, and Al₂O₃'s and HfO₂'s on silicon 0.9 to 2.3 eV too high. Nine of the alloy channels weren't compared, SiGe among them. The channel's gap, which the barrier for electrons subtracts, is unchecked, as are the density, the permittivity and the bonds.", "properties": {}}, "caveats": ["By our own rule, a cell is partly crystallised if its cations' strongest Bragg peak is over half a perfect crystal's. Glassy ones have 0.15 to 0.4 of it, and some lie between.", "The hybrid's gaps of these glasses can miss those of real films by about 2 eV either way. Silica's is 9.9 eV against a measured 8.9 (Afanas'ev and Stesmans, 2000)."], "quench_ps": 14.1, "partly_crystallised": false, "density_g_cm3": 6.574, "optical_permittivity_zz": 3.491, "gap_ev": {"r2scan": 4.728, "hse06": 5.844, "dielectric_dependent_pbe0": 6.966, "dielectric_dependent_pbe0_with_vibrations": 6.807}, "cations": {"B": {"anions_around": 3.062, "median_bond_angstrom": 1.371}, "Hf": {"anions_around": 6.25, "median_bond_angstrom": 2.108}}, "largest_force_left_ev_angstrom": 0.057, "structure_from_learned_potential": {"lattice_angstrom": [[11.269, 0.0, 0.0], [0.0, 11.269, 0.0], [0.0, 0.0, 11.269]], "sites_fractional": [["O", 0.5144, 0.2155, 0.4961], ["O", 0.3016, 0.0847, 0.3697], ["O", 0.5709, 0.8512, 0.0925], ["O", 0.6821, 0.1768, 0.1668], ["Hf", 0.0916, 0.2441, 0.8433], ["Hf", 0.4533, 0.8527, 0.2155], ["B", 0.2515, 0.5089, 0.0898], ["Hf", 0.4525, 0.7449, 0.5439], ["O", 0.9652, 0.9486, 0.32], ["O", 0.7085, 0.2186, 0.7532], ["O", 0.0101, 0.1214, 0.2032], ["Hf", 0.9375, 0.0714, 0.0228], ["O", 0.2572, 0.6156, 0.7535], ["O", 0.2938, 0.8216, 0.8788], ["O", 0.3358, 0.44, 0.1442], ["Hf", 0.2296, 0.391, 0.3158], ["B", 0.5515, 0.6557, 0.8073], ["O", 0.6656, 0.4228, 0.4708], ["O", 0.4901, 0.1116, 0.8315], ["B", 0.0539, 0.59, 0.176], ["O", 0.1868, 0.2532, 0.2035], ["B", 0.7113, 0.221, 0.0579], ["O", 0.9859, 0.3903, 0.8725], ["Hf", 0.8869, 0.7476, 0.3395], ["O", 0.485, 0.7382, 0.8683], ["O", 0.998, 0.5948, 0.8295], ["Hf", 0.702, 0.5849, 0.5676], ["O", 0.8304, 0.953, 0.9268], ["O", 0.5209, 0.3223, 0.6986], ["O", 0.1502, 0.046, 0.5098], ["O", 0.7702, 0.7131, 0.9576], ["O", 0.0227, 0.6725, 0.2565], ["O", 0.458, 0.3857, 0.929], ["B", 0.7576, 0.0929, 0.2163], ["O", 0.2926, 0.0555, 0.8657], ["O", 0.0559, 0.0647, 0.8945], ["O", 0.8362, 0.8348, 0.744], ["O", 0.7706, 0.4689, 0.9355], ["O", 0.9825, 0.5416, 0.0925], ["Hf", 0.188, 0.9369, 0.9847], ["Hf", 0.235, 0.0249, 0.6813], ["Hf", 0.5489, 0.1475, 0.6711], ["O", 0.3115, 0.9164, 0.1308], ["Hf", 0.8982, 0.3995, 0.0427], ["O", 0.7943, 0.0311, 0.7318], ["O", 0.6525, 0.6843, 0.7488], ["O", 0.7248, 0.4771, 0.7147], ["O", 0.4088, 0.1569, 0.0209], ["Hf", 0.2, 0.5461, 0.5767], ["O", 0.0796, 0.809, 0.9432], ["Hf", 0.81, 0.6149, 0.8235], ["B", 0.5192, 0.5692, 0.2116], ["Hf", 0.4771, 0.0487, 0.4352], ["O", 0.4883, 0.0238, 0.2547], ["O", 0.8941, 0.0448, 0.506], ["O", 0.921, 0.3101, 0.4709], ["O", 0.1327, 0.4787, 0.4279], ["Hf", 0.4807, 0.3977, 0.5313], ["B", 0.2069, 0.1243, 0.4362], ["O", 0.7973, 0.1045, 0.3275], ["Hf", 0.0086, 0.1801, 0.5488], ["Hf", 0.7406, 0.839, 0.0678], ["O", 0.14, 0.1758, 0.6849], ["B", 0.8102, 0.1571, 0.7359], ["O", 0.4552, 0.8623, 0.4075], ["O", 0.2485, 0.5405, 0.977], ["O", 0.6198, 0.0145, 0.56], ["Hf", 0.6242, 0.3863, 0.8336], ["O", 0.1838, 0.0976, 0.0804], ["O", 0.139, 0.8889, 0.7095], ["O", 0.3764, 0.4215, 0.3966], ["Hf", 0.333, 0.112, 0.185], ["B", 0.1088, 0.1891, 0.1313], ["O", 0.8213, 0.2116, 0.0073], ["O", 0.3922, 0.0545, 0.601], ["B", 0.3936, 0.7961, 0.8136], ["O", 0.3312, 0.4332, 0.6372], ["O", 0.5121, 0.5414, 0.8072], ["O", 0.1621, 0.2367, 0.4342], ["Hf", 0.3301, 0.4636, 0.8255], ["B", 0.9552, 0.6979, 0.5945], ["Hf", 0.7651, 0.9003, 0.5732], ["B", 0.3966, 0.1111, 0.9066], ["B", 0.0095, 0.9979, 0.22], ["B", 0.8593, 0.0071, 0.3863], ["O", 0.0379, 0.2498, 0.0395], ["O", 0.7814, 0.9055, 0.3944], ["O", 0.4714, 0.6652, 0.2431], ["O", 0.8233, 0.5858, 0.4103], ["B", 0.8264, 0.9348, 0.8067], ["O", 0.7975, 0.0055, 0.1407], ["O", 0.1693, 0.5377, 0.1832], ["Hf", 0.479, 0.3338, 0.0963], ["O", 0.4249, 0.2489, 0.2364], ["O", 0.5721, 0.4758, 0.1795], ["O", 0.2419, 0.3151, 0.8663], ["O", 0.8346, 0.3779, 0.2067], ["B", 0.0271, 0.4793, 0.7965], ["O", 0.031, 0.9355, 0.1182], ["O", 0.0919, 0.4422, 0.7042], ["O", 0.3041, 0.6707, 0.5071], ["O", 0.5214, 0.5773, 0.5547], ["Hf", 0.8163, 0.4083, 0.3766], ["O", 0.9198, 0.7867, 0.5194], ["O", 0.6576, 0.7619, 0.5366], ["Hf", 0.1343, 0.7352, 0.7955], ["O", 0.7779, 0.7499, 0.2084], ["O", 0.9196, 0.2006, 0.7135], ["O", 0.8671, 0.6288, 0.6423], ["O", 0.6322, 0.289, 0.0011], ["O", 0.0708, 0.677, 0.6198], ["O", 0.4029, 0.8258, 0.6952]]}, "structure_after_r2scan": {"lattice_angstrom": [[11.49, 0.141, 0.042], [0.141, 10.98, -0.201], [0.042, -0.201, 11.235]], "sites_fractional": [["O", 0.5078, 0.2207, 0.4923], ["O", 0.2908, 0.0733, 0.377], ["O", 0.5739, 0.8583, 0.0933], ["O", 0.6841, 0.1949, 0.1744], ["Hf", 0.1279, 0.2156, 0.8593], ["Hf", 0.4542, 0.8603, 0.2133], ["B", 0.2533, 0.5321, 0.0588], ["Hf", 0.4414, 0.7461, 0.5444], ["O", 0.9549, 0.9581, 0.3279], ["O", 0.6874, 0.2187, 0.7579], ["O", 0.0018, 0.1311, 0.2098], ["Hf", 0.9347, 0.0703, 0.0299], ["O", 0.274, 0.6078, 0.7335], ["O", 0.3205, 0.8209, 0.9037], ["O", 0.3381, 0.4568, 0.1071], ["Hf", 0.2595, 0.4188, 0.277], ["B", 0.5701, 0.6712, 0.8005], ["O", 0.6618, 0.429, 0.4577], ["O", 0.4769, 0.1133, 0.8357], ["B", 0.0614, 0.6083, 0.1627], ["O", 0.1741, 0.2637, 0.2234], ["B", 0.7164, 0.2342, 0.0645], ["O", 0.015, 0.3657, 0.8597], ["Hf", 0.8844, 0.7501, 0.3405], ["O", 0.5113, 0.775, 0.8371], ["O", 0.0043, 0.5744, 0.8258], ["Hf", 0.7043, 0.5873, 0.5652], ["O", 0.8331, 0.9486, 0.9339], ["O", 0.5088, 0.3454, 0.6992], ["O", 0.1915, 0.9593, 0.5194], ["O", 0.7722, 0.7097, 0.9542], ["O", 0.0235, 0.6837, 0.2523], ["O", 0.4662, 0.3854, 0.9197], ["B", 0.7533, 0.1039, 0.224], ["O", 0.2785, 0.0698, 0.873], ["O", 0.0558, 0.0474, 0.9101], ["O", 0.8466, 0.8296, 0.7458], ["O", 0.7874, 0.4608, 0.9234], ["O", 0.9954, 0.5466, 0.0829], ["Hf", 0.186, 0.9256, 0.9883], ["Hf", 0.2359, 0.9879, 0.6853], ["Hf", 0.5279, 0.1584, 0.6753], ["O", 0.313, 0.9225, 0.1364], ["Hf", 0.9145, 0.4, 0.0339], ["O", 0.7733, 0.024, 0.7471], ["O", 0.6715, 0.6864, 0.7405], ["O", 0.7285, 0.4729, 0.7079], ["O", 0.3994, 0.1603, 0.0278], ["Hf", 0.1953, 0.5461, 0.5618], ["O", 0.1118, 0.7694, 0.9861], ["Hf", 0.8209, 0.6099, 0.8157], ["B", 0.5165, 0.5677, 0.2092], ["Hf", 0.4658, 0.0473, 0.4438], ["O", 0.4808, 0.038, 0.2617], ["O", 0.8777, 0.0539, 0.5181], ["O", 0.9128, 0.3243, 0.4778], ["O", 0.153, 0.474, 0.4051], ["Hf", 0.4817, 0.4058, 0.5092], ["B", 0.1915, 0.0577, 0.4485], ["O", 0.7895, 0.1174, 0.337], ["Hf", 0.9838, 0.1925, 0.5679], ["Hf", 0.7404, 0.8388, 0.0705], ["O", 0.124, 0.1421, 0.6937], ["B", 0.7891, 0.1522, 0.7471], ["O", 0.4575, 0.8604, 0.4077], ["O", 0.245, 0.5552, 0.9443], ["O", 0.6082, 0.0187, 0.5708], ["Hf", 0.6337, 0.3933, 0.8345], ["O", 0.1787, 0.0978, 0.0943], ["O", 0.147, 0.8706, 0.7773], ["O", 0.3975, 0.4613, 0.3715], ["Hf", 0.3194, 0.1183, 0.1993], ["B", 0.1016, 0.1935, 0.1464], ["O", 0.8241, 0.217, 0.0136], ["O", 0.3823, 0.0708, 0.61], ["B", 0.3997, 0.8121, 0.8159], ["O", 0.3269, 0.4232, 0.6044], ["O", 0.5277, 0.5594, 0.8223], ["O", 0.1047, 0.1415, 0.448], ["Hf", 0.3574, 0.4524, 0.7899], ["B", 0.9582, 0.6981, 0.5965], ["Hf", 0.7575, 0.9028, 0.5791], ["B", 0.3857, 0.116, 0.9108], ["B", 0.0007, 0.0048, 0.2287], ["B", 0.85, 0.0161, 0.3952], ["O", 0.0441, 0.2534, 0.0462], ["O", 0.7755, 0.9119, 0.4001], ["O", 0.4691, 0.6703, 0.2336], ["O", 0.8236, 0.5854, 0.4045], ["B", 0.8248, 0.9292, 0.8134], ["O", 0.7917, 0.0111, 0.1476], ["O", 0.1825, 0.5696, 0.1596], ["Hf", 0.4752, 0.3294, 0.0818], ["O", 0.3959, 0.2755, 0.2335], ["O", 0.5687, 0.4701, 0.175], ["O", 0.2616, 0.3159, 0.8396], ["O", 0.8476, 0.3868, 0.1955], ["B", 0.0367, 0.4557, 0.7793], ["O", 0.0229, 0.9359, 0.1269], ["O", 0.0861, 0.4319, 0.6728], ["O", 0.3005, 0.676, 0.4993], ["O", 0.521, 0.5835, 0.5693], ["Hf", 0.8136, 0.4061, 0.3666], ["O", 0.9188, 0.7874, 0.5218], ["O", 0.6568, 0.764, 0.5329], ["Hf", 0.1466, 0.6965, 0.8264], ["O", 0.7777, 0.7488, 0.2087], ["O", 0.894, 0.1955, 0.7286], ["O", 0.8738, 0.6206, 0.6348], ["O", 0.6365, 0.2953, 0.0024], ["O", 0.0724, 0.6809, 0.6255], ["O", 0.377, 0.8426, 0.6965]]}, "run_times": ["r²SCAN and HSE06 on the channel's crystal in our DFT code (8 atoms): 279 s on 16 vCPUs (AMD EPYC).", "melt, quench and vibrations of the glass with PET-MAD, 6 runs (112 atoms): 1,293 to 2,456 s each on 4 vCPUs (AMD EPYC, Intel Xeon).", "r²SCAN relaxation of the glass in our DFT code, 6 runs (112 atoms): 254 to 1,064 s each on 16 vCPUs (AMD EPYC, Intel Xeon).", "levels of the glass in our DFT code, once with HSE06 and twice with dielectric-dependent PBE0, 6 runs (112 atoms): 406 to 943 s each on 16 vCPUs (AMD EPYC, Intel Xeon).", "melt and quench of the insulator on the channel with PET-MAD, 10 runs (254 atoms): 772 to 2,108 s each on 16 vCPUs (AMD EPYC, Intel Xeon).", "r²SCAN relaxation of the stack in our DFT code, 10 runs (254 atoms): 382 to 795 s each on 16 vCPUs (Intel Xeon)."]}